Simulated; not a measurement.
{"formula": "TaIr3", "space_group": "Pm-3m", "property": "optical response and colour of a metal", "method": {"name": "r²SCAN", "program": "dft", "known_error": "In our tests on 21 metals, its reflectance near 633 nm missed the measured one by 4 percentage points in the median, but by 19 to 28 in copper, TiN and AuAl₂, and in an earlier test by 38 in VN."}, "notes": ["The spectrum is that of independent particles, without local fields or spin–orbit coupling. The free electrons' damping isn't calculated, but taken as 0.1 eV. The transitions between bands are smeared by 0.1 eV, and their lifetimes, which would smooth peaks and dips, are left out.", "A reflectance is a flat surface's at normal incidence, and the colour is that of its mirror reflection in daylight. They and ε are means over polarisations. The film is free-standing and has that mean ε, and the sunlight is AM1.5G. The sphere is far smaller than the wavelength, and a value for a range is a mean over photon energy.", "The lowest plasmon is taken as the first energy at which ε₁ rises through zero with an ε₂ under 2, or under 5 if that zero is sharp. The strongest peak of energy loss can lie far higher. Over 8 eV ε₁ often grazes zero, so the plasmon can be many eV wide, and another zero could have counted. Its energy hasn't been tested against measurement."], "structure": {"cell": {"a": 3.898}, "sites": [["Ta", "1a", 0, 0, 0], ["Ir", "3c", 0, 0.5, 0.5]], "relaxed_in": "r²SCAN", "starting_structure": "a measured one from the Crystallography Open Database"}, "values": {"unscreened_plasma_energy_of_free_electrons_eV": 5.38, "lowest_plasmon_eV": 9.22, "interband_onset_eV": null, "reflectance_percent": {"450 nm": 59, "550 nm": 58, "633 nm": 53, "650 nm": 52}, "permittivity_at_633_nm": {"ε1": 27, "ε2": 24}, "interband_ε2": {"0.5 eV": 4.0, "0.75 eV": 17, "1 eV": 25, "1.25 eV": 34, "1.5 eV": 24, "2 eV": 26, "3 eV": 41, "5 eV": 16}, "colour_CIELAB": {"L*": 80, "a*": -2, "b*": -2, "C*": 2}, "sunlight_absorbed_by_an_opaque_piece_percent": 43, "daylight_through_a_10_nm_film_percent": 11, "absorption_of_a_small_sphere_in_water_um2_per_um3": {"400 to 700 nm": 5.4, "700 to 1350 nm": 3.7}, "mean_interband_ε2_from_800_to_2500_nm": 23}, "ground_state": {"method": "r²SCAN", "program": "dft", "energy_above_hull_meV_per_atom": 0, "magnetic_order": "none"}, "notes_on_the_results": {"notes": ["The mean ε₁ first rises through zero at 0.72 eV, but with an ε₂ of 23 that is too damped to count as a plasmon. The lowest zero that is sharp, or has little loss, is the plasmon at 9.22 eV.", "Up to 8 eV, the mean ε₂ of the transitions between bands has local peaks of 34 at 1.2 eV and 41 at 3.0 eV. It is already over 1 at 0.3 eV, the lowest energy that is looked at, so no onset is given. A clear window, in which it stays under 1 just above the plasmon, is looked for only where the plasmon lies under 5 eV.", "Between 0.5 and 5 eV, a small sphere of it in water absorbs with its most prominent peak at 1.54 eV, where its cross-section for each volume is 5.2 μm² per μm³ and ε is 11 + 23i. By 5 eV that cross-section has risen further, to 30. The sphere's plasmon needs ε₁ near −3.5 and a small ε₂."]}, "run_times": {"this_property": ["r²SCAN single point with independent-particle optics (4 atoms, 11×11×11 k-mesh, 39 empty bands): 1.9 min on 4 vCPUs (Intel Xeon)."]}}